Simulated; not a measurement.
{"property": "adsorption energy", "adsorbate": "WF6", "adsorbate_name": "tungsten hexafluoride", "adsorbate_formula": "F6W", "surface": "bare cubic TaN(100), distorted", "series": ["Adsorption of compounds of W on bare cubic TaN(100), distorted, changing the ligands", "Adsorption of the compounds MF6 on bare cubic TaN(100), distorted, changing the central atom M", "Adsorption of WF6 on the bare (100) faces of cubic nitrides and carbides, changing the compound"], "definition": "The energy of the slab with one adsorbate, less those of the relaxed clean slab and the free adsorbate, so that a negative one means binding. It has no zero-point, thermal or spin–orbit term.", "method": "Plane-wave PAW DFT, with a dipole correction and Gaussian smearing of 0.2 eV, extrapolated to none. r²SCAN+rVV10 relaxed the slabs at a cutoff of 570 eV with a Γ-centred 3×3 mesh. rev-vdW-DF2 and vdW-DF2 each relaxed the lowest structure and its references again, with no search of its own (so a looser form may be lower in it) and with the slab scaled to its own lattice, at 510 eV (570 for vdW-DF2). The free adsorbate is in a box, at Γ with 0.01 eV of smearing. The DFT code's cutoffs are the middle of a smooth edge, and its single points have its search for lower electronic states. The slab's runs have no spin, and that with the adsorbate was tested for a magnetic state.", "slab": "The slab was cut from the bulk crystal, with 3 atomic layers. The lowest is held at the bulk's places. The best arrangements from annealing with the learned potential PET-MAD-S were at most 0.01 eV lower in DFT. Its cell has 48 Ta and 48 N, and one adsorbate on one side, which is 0.65 per nm².", "search": "The learned potential PET-MAD with D3 and another learned potential proposed poses from 240 starts and 48 further moves. DFT took a few steps in 10 trials, and went on to relax 3. The search was for the whole molecule, and didn't look for its reactions, whose products may lie much lower. Starts were put in contact, so a barrier may lie between the gas and a structure here.", "known_errors": "Against 5 measured energies of small molecules on RuO₂, IrO₂ and TiN, r²SCAN+rVV10 failed our check. It missed them by 0.47 eV on average (41% of their mean), mostly binding too strongly. The other methods' errors in the energies were 31% in rev-vdW-DF2, 17% in vdW-DF2 and 36% in RPBE. None of those adsorbates had F or W. Against the RPA on its own structures, on Cu, Ru, Mo and TiN, r²SCAN+rVV10 bound molecules more strongly by 0.42 eV on average (44%, in 38 cases), and atoms and radicals by 0.45 eV (12%, in 17). rev-vdW-DF2 did so by 21% and 13%. In 70 random cases, two searches that were at least as thorough as this one differed by over 0.05 eV in five (by up to 1.2 eV, or about 50%), and in a sixth only one of them found a minimum with the molecule whole. So a lower structure is missed in a few per cent or more. In 25 cases, 1.3 to 2 times the area moved the energy by 0.02 eV on average (1%), and 0.19 at most. On ten metallic faces two more held layers moved CO's and O's energies by 0.06 eV on average (2%), and by 0.13 at most. ", "notes": ["Real cubic TaN has vacancies. This perfect, thin slab distorts, which lifts one top N in four and lowers the energy by about 0.17 eV for each top Ta. That pattern is this cell's, not a measured one, and an adsorbate can change it.", "The energies here count from a higher, metastable form."], "doubts": ["Some of these results are doubtful; see the notes after them."], "adsorption_energy_eV": {"r²SCAN+rVV10": -4.54, "rev-vdW-DF2": -3.43, "vdW-DF2": null}, "why_null": {"vdW-DF2": "The slab doesn't keep its form in that functional, where atoms of the clean one moved by up to 1.4 Å."}, "agreement": "The 2 functionals agree on the sign. They span 1.11 eV, or 24% of r²SCAN+rVV10's value.", "in_r²SCAN+rVV10": {"geometry": {"about": "A bond here is a distance within 0.4 Å of the sum of two covalent radii, or 0.3 Å with H.", "binding": "Its W is bonded to 1 N and 1 Ta of the surface; 5 of its F are each bonded to 1 Ta of the surface. Within the slab 1 Ta–N bond opened.", "bonds_to_the_surface": {"adsorbate W (which had bonds to 6 F) to surface Ta (which had 5 N among its neighbours)": {"ang": [2.56], "bond_index_ICOBI": [0.71]}, "adsorbate F (which had bonds to 1 W) to surface Ta (which had 5 N among its neighbours)": {"ang": [2.08, 2.1, 2.11, 2.12, 2.33], "bond_index_ICOBI": [0.42, 0.41, 0.35, 0.36, 0.21]}, "adsorbate W (which had bonds to 6 F) to surface N (which had bonds to 5 Ta)": {"ang": [2.2], "bond_index_ICOBI": [0.43]}}, "height_of_its_lowest_F_over_the_outermost_N_ang": 1.48, "its_most_changed_bonds_free_and_adsorbed_ang": {"W–F": [[1.838, 2.158], [1.838, 2.096], [1.838, 2.07], [1.838, 2.059]]}, "largest_move_in_the_slab_but_for_H_ang": {"N": 0.87}, "shortest_distance_to_its_periodic_images_ang": 8.49}, "parts_of_the_energy_eV": {"straining_the_slab": 1.99, "straining_the_adsorbate": 6.26, "joining_the_two_in_those_shapes": -12.79}, "rVV10's_term_within_the_whole_eV": -0.51, "bader_charges_e": {"net_on_the_adsorbate's_atoms": -1.92, "at_its_closest_bonds_before_and_after": {"adsorbate W (which had bonds to 6 F)": [3.51, 2.27], "surface N (which had bonds to 5 Ta)": [-1.77, -1.71], "adsorbate F (which had bonds to 1 W)": [-0.58, -0.7], "surface Ta (which had 5 N among its neighbours)": [1.81, 2.21]}}, "dipole_of_the_free_adsorbate_debye": 0.0, "work_function_clean_and_covered_eV": [3.35, 4.7], "d_band_centre_of_the_clean_site_from_the_fermi_level_eV": {"Ta": 0.54}, "other_relaxed_structures": [{"binding": "Its W is bonded to 1 N and 1 Ta of the surface; 4 of its F are each bonded to 1 Ta of the surface.", "closest_bonds": ["adsorbate W (which had bonds to 6 F) to surface Ta (which had 5 N among its neighbours), 2.73 Å", "adsorbate F (which had bonds to 1 W) to surface Ta (which had 5 N among its neighbours), 2.09 Å"], "energy_from_the_same_zero_eV": -4.37}, {"binding": "Its W is bonded to 1 N of the surface; 4 of its F are each bonded to 1 Ta of the surface.", "closest_bonds": ["adsorbate W (which had bonds to 6 F) to surface N (which had bonds to 5 Ta), 2.05 Å", "adsorbate F (which had bonds to 1 W) to surface Ta (which had 5 N among its neighbours), 2.10 Å"], "energy_from_the_same_zero_eV": -4.03}], "structure": {"about": "In Å, from the slab's nearest atom, with z along the outward normal.", "cell_ang": [[12.409, 0.0, 0.0], [0.0, 12.409, 0.0], [0.0, 0.0, 26.0]], "adsorbate": ["W -1.42 1.40 1.60", "F -2.97 2.75 1.41", "F -0.96 -0.71 1.70", "F 0.51 1.01 2.03", "F -0.45 3.23 1.65", "F -1.55 1.42 3.51", "F -3.15 0.22 1.45"], "nearest_atoms_of_the_slab": ["Ta 0.00 0.00 0.00", "Ta -0.20 2.86 -0.41", "Ta -3.47 2.99 -0.63", "Ta -3.46 -0.36 -0.57", "N -1.86 1.32 -0.55", "N 1.45 1.43 -0.48", "N -1.85 -1.92 -0.61", "N -4.90 1.32 -0.49", "N -1.75 4.44 -0.61", "N -4.92 4.47 0.10", "N 1.37 4.47 -0.50", "N -4.92 -1.85 0.02", "N 1.38 -1.78 -0.39", "Ta -0.12 -3.42 -0.68", "Ta -0.08 6.13 -0.69", "N -0.23 -0.21 -1.96", "Ta -3.48 5.85 -0.68", "Ta -6.29 -0.34 -0.69", "Ta 2.91 -0.16 -0.74", "Ta -0.22 -0.23 -4.92"]}}, "as_the_other_functionals_relaxed_it": {"rev-vdW-DF2": {"lattice_longer_by_percent": 0.4, "bond_from_its_W_to_Ta_ang": 2.58}}, "orbital_levels_from_the_vacuum_eV": {"about": "An empty level within 1.2 eV of the vacuum is left out.", "r²SCAN+rVV10": {"free_adsorbate": {"highest_filled": -11.17, "lowest_empty": -5.23}}}, "notes_on_the_results": {"doubts": ["With the adsorbate, r²SCAN+rVV10 has a magnetic state about 0.04 eV lower, which wasn't taken."]}, "runs_below": "They are those on the slab with its adsorbate, and any that ran out of memory. The references' had like inputs, and are left out with their warnings. The first steps were stopped after six on purpose, which the DFT code can call a failure.", "run_times": ["run in the DFT code that needed more memory, 13 runs: 126 to 404 s each on 8 vCPUs (AMD EPYC).", "relaxations with a learned potential, and not DFT (103 atoms): 41 s on one shared H100.", "search for poses with the learned potential PET-MAD-S 1.6.0 and D3 (103 atoms): 1,258 s on 16 vCPUs (AMD EPYC).", "r²SCAN+rVV10 first steps from several poses in the DFT code, 3 runs (103 atoms): 1,199 to 2,276 s each on 16 vCPUs (AMD EPYC).", "r²SCAN+rVV10 relaxation, 3 runs (103 atoms): 392 to 835 s each on 16 vCPUs (AMD EPYC).", "r²SCAN+rVV10 single point (103 atoms): 5,969 s on 32 vCPUs (AMD EPYC).", "r²SCAN+rVV10 single point, 2 runs (103 atoms): 742 to 744 s each on 16 vCPUs (AMD EPYC, Intel Xeon).", "rev-vdW-DF2 relaxation (103 atoms): 475 s on 16 vCPUs (AMD EPYC).", "rev-vdW-DF2 single point (103 atoms): 167 s on 16 vCPUs (AMD EPYC).", "vdW-DF2 relaxation (103 atoms): 2,182 s on 16 vCPUs (Intel Xeon).", "vdW-DF2 single point (103 atoms): 207 s on 16 vCPUs (AMD EPYC)."]}